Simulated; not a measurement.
{"material": "amorphous SiO₂/largely crystalline HfO₂ with an oxide layer of 50% In and 50% Sr", "family": "dipole layers between amorphous silica and largely crystalline hafnia", "design": {"dopant": "Sr", "codopant": "In", "share": 50}, "added_cations_1e14_per_cm2": {"In": 3.63, "Sr": 3.63}, "method": "Learned potentials made this structure. NEP89 quenched the two films, and PET-MAD relaxed them, and then, with every mass set to 25 u, melted the middle of the stack at 5000 K, held it at 3200 K for 4.5 ps, cooled it to 1400 K in 9 ps and then to 100 K, and relaxed it. r²SCAN at 500 eV (PAW, Γ point, dipole correction) then relaxed it for up to 12 steps, towards 0.12 eV/Å. Atoms tagged 0 stayed where the potentials put them, and those tagged 2 moved as one body. The undoped stacks' and crystalline oxides' values were calculated beforehand in the DFT code, with the same PAW files. A threshold shift is the vacuum step of a blank, which is the same stack with a layer of HfO₂, less this stack's.", "check_against_measurements": "This method missed its check: for six elements, differences between mean shifts were 0.32 V off, where 0.25 was allowed and predicting no change gives 0.44. That supports a large change's direction, and not its size. The other quantities are unchecked. No measured shift was compared for In. Measured with Sr alone, in other stacks: the most negative of five caps of unknown dose (Kirsch et al., Applied Physics Letters, 2008), whose shifts were 0.25 to 0.6 V in size (Sivasubramani et al., VLSI Symposium 2007).", "limits": "There is no silicon channel, gate metal or fixed charge, and the layer was put at the interface by hand. The potentials have no explicit long-range electrostatics. PET-MAD's energies favour large dipoles more than r²SCAN's do, so it probably exaggerates differences between layers. The slab's free faces can set its gap. The melt's height is fixed by an assumed volume for each oxide, which the added thickness mostly repeats.", "note": "This is one small glass. Its step scatters from glass to glass by 0.6 to 1.2 V, depending on the layer, so only the mean of many is a prediction. A state's shares are as the DFT code divides it among the atoms, and another division would give other shares.", "zero_of_the_shifts": "The blank only adds HfO₂ to HfO₂, which should shift nothing, yet its vacuum step lies 0.26 ± 0.05 V from that of the stack with no layer, for an unknown cause. So the zero of these shifts is unsure by about that much, and those from the blank were mostly more negative than the measured ones.", "threshold_shift_of_all_cells_V": {"mean": -0.814, "standard_error": 0.07, "cells": 127, "mean_from_the_stack_with_no_layer": -0.549}, "r2SCAN": {"vacuum_step_hafnia_less_silica_eV": 0.863, "slab_gap_eV": 2.44, "highest_filled_state_shares": {"Si": 0.0, "O": 0.94, "Hf": 0.04, "In": 0.01, "Sr": 0.01}, "lowest_empty_state_shares": {"Si": 0.05, "O": 0.53, "Hf": 0.01, "In": 0.41, "Sr": 0.01}, "threshold_shift_V": -1.259, "largest_force_left_eV_per_angstrom": 0.084, "dopants": {"In": {"effective_coordination_number": 5.0, "oxygen_bond_angstrom": 2.15, "share_of_its_oxygens_on_Si": 0.53, "share_of_its_oxygens_on_Hf": 0.63}, "Sr": {"effective_coordination_number": 5.44, "oxygen_bond_angstrom": 2.525, "share_of_its_oxygens_on_Si": 0.52, "share_of_its_oxygens_on_Hf": 0.62}}, "Si_O_Si_bridges": 40, "oxygens_on_one_Si": 16, "O_O_bonds": 0}, "structure_from_the_learned_potentials": {"cell_angstrom": [10.5, 10.5, 30.0], "elements": "Si O O Si Si Si Si O O Si Si O Si O O O O O O Si O O Si O O O O Si O Si O Si O O O O O O Si O O O Si O Si O Si Si O Si O Si Si O O Si O O O O O O O Si O Si O O O O O O O O O O Hf O O O O O O Hf Hf O Hf Hf Hf Hf O Hf O O Hf Hf Hf O O O O O O Hf Hf O O O O O O O Hf O O Hf O O O O O Hf O Hf O O O O O O O Hf O Hf O Hf Hf O O O Hf O Hf Hf In O O O Sr In O O Sr Sr O O In In O Sr O O", "tags": "111001111100101010001101100110101000101010111000011100101001101101110101111211211211111112111211211121221121112122111221211122121221121121112211111111111111111111", "positions_angstrom": [[1.625, 0.119, 15.369], [4.477, 6.802, 10.633], [2.284, 7.785, 12.487], [3.596, 3.694, 6.574], [5.059, 10.08, 8.394], [7.463, 4.44, 12.263], [2.678, 6.586, 13.625], [9.203, 1.21, 11.944], [9.142, 0.904, 17.292], [1.786, 9.311, 12.554], [6.963, 6.134, 8.161], [6.933, 4.547, 8.452], [9.632, 10.338, 11.188], [4.485, 0.013, 5.183], [6.51, 5.608, 11.748], [4.47, 0.942, 7.697], [2.645, 10.372, 11.712], [0.477, 1.61, 7.841], [4.698, 9.013, 7.246], [1.615, 8.083, 7.032], [3.102, 5.415, 12.575], [10.206, 5.842, 9.304], [4.222, 6.594, 6.526], [0.442, 4.574, 11.51], [7.753, 3.466, 10.853], [10.227, 4.294, 7.183], [6.672, 10.283, 8.56], [7.451, 9.01, 12.511], [4.113, 4.214, 10.645], [5.058, 1.201, 6.18], [8.762, 4.896, 12.988], [3.952, 9.093, 5.782], [10.095, 0.066, 9.679], [4.401, 7.62, 5.246], [2.312, 8.982, 5.823], [0.42, 6.954, 6.96], [1.173, 3.572, 15.36], [8.428, 6.353, 7.458], [4.211, 3.067, 9.552], [5.656, 6.439, 7.269], [0.269, 9.431, 11.969], [4.059, 3.789, 8.121], [3.856, 0.557, 10.921], [3.313, 1.803, 10.035], [7.154, 3.232, 9.326], [4.502, 2.638, 5.73], [7.608, 0.792, 7.661], [0.862, 3.185, 7.658], [8.03, 2.126, 8.533], [6.038, 6.916, 10.934], [6.997, 7.994, 16.736], [0.885, 4.981, 10.072], [9.959, 5.845, 7.699], [2.048, 3.235, 6.557], [8.313, 9.396, 11.158], [10.395, 0.1, 8.094], [6.887, 6.985, 9.546], [1.39, 3.783, 9.084], [3.802, 5.15, 5.925], [4.465, 9.946, 9.887], [4.883, 1.093, 12.09], [8.996, 0.065, 7.232], [9.22, 6.721, 15.865], [3.438, 5.63, 11.019], [0.916, 9.347, 7.833], [7.757, 6.549, 16.536], [5.754, 2.483, 9.672], [6.212, 8.193, 11.882], [6.688, 1.162, 6.345], [2.151, 5.999, 10.13], [2.917, 7.122, 7.441], [8.363, 8.331, 13.598], [3.988, 0.341, 20.763], [3.234, 5.551, 19.957], [1.636, 1.983, 17.583], [6.794, 0.313, 24.817], [6.89, 3.393, 15.508], [6.894, 10.399, 13.172], [8.724, 6.09, 23.177], [10.243, 5.49, 19.928], [2.603, 4.849, 17.143], [9.988, 4.049, 22.435], [1.055, 6.894, 17.824], [8.69, 4.451, 19.058], [5.036, 6.765, 20.258], [1.044, 8.786, 19.797], [10.296, 2.409, 16.555], [5.755, 10.024, 20.146], [0.225, 2.383, 21.376], [5.321, 5.89, 23.686], [3.721, 7.701, 17.138], [5.661, 2.339, 21.859], [9.364, 2.572, 19.803], [3.634, 9.481, 23.645], [5.235, 9.038, 17.199], [10.352, 6.012, 21.929], [7.66, 7.668, 22.47], [4.248, 2.949, 20.423], [7.304, 3.252, 17.653], [6.334, 1.548, 15.271], [6.706, 4.891, 24.66], [4.82, 8.441, 19.208], [0.426, 7.59, 22.94], [5.554, 9.932, 23.626], [2.199, 8.658, 18.17], [6.613, 8.384, 20.863], [7.468, 2.756, 22.727], [6.171, 6.172, 21.882], [1.856, 9.636, 14.106], [3.77, 7.64, 21.472], [2.046, 2.553, 22.561], [5.286, 5.504, 18.425], [2.798, 0.624, 22.389], [6.119, 7.96, 23.797], [6.398, 1.662, 19.933], [8.21, 1.057, 19.019], [3.532, 10.32, 18.152], [6.439, 0.345, 22.009], [4.68, 4.176, 22.663], [6.646, 10.217, 18.301], [3.567, 6.621, 24.188], [2.947, 4.152, 21.623], [9.234, 7.616, 21.087], [2.903, 1.46, 19.157], [8.602, 9.347, 23.088], [9.946, 0.881, 22.532], [8.079, 6.076, 18.081], [8.958, 2.477, 24.766], [10.317, 4.22, 17.638], [1.894, 5.716, 22.154], [4.514, 1.367, 23.213], [1.592, 5.158, 18.878], [7.045, 4.24, 20.169], [8.236, 1.005, 23.647], [8.856, 3.067, 15.296], [10.27, 9.38, 21.703], [8.36, 4.132, 23.862], [1.383, 9.663, 16.653], [1.485, 0.941, 20.606], [9.034, 10.195, 20.101], [2.517, 7.748, 22.944], [1.512, 9.68, 22.693], [5.656, 3.592, 18.856], [2.982, 3.008, 16.262], [7.072, 1.598, 12.043], [4.719, 3.825, 15.611], [1.612, 3.474, 20.086], [1.208, 6.306, 14.264], [10.456, 3.071, 13.236], [4.502, 5.862, 16.365], [3.864, 6.794, 14.628], [2.971, 1.14, 15.212], [8.012, 10.076, 15.442], [9.409, 8.056, 18.751], [4.161, 2.528, 17.899], [6.724, 5.521, 15.807], [4.845, 0.619, 14.209], [0.521, 5.651, 16.08], [0.308, 1.01, 15.075], [10.007, 6.834, 12.608], [6.723, 3.315, 13.202], [5.176, 9.543, 15.353]]}, "structure_after_r2SCAN": {"cell_angstrom": [10.5, 10.5, 30.0], "elements": "Si O O Si Si Si Si O O Si Si O Si O O O O O O Si O O Si O O O O Si O Si O Si O O O O O O Si O O O Si O Si O Si Si O Si O Si Si O O Si O O O O O O O Si O Si O O O O O O O O O O Hf O O O O O O Hf Hf O Hf Hf Hf Hf O Hf O O Hf Hf Hf O O O O O O Hf Hf O O O O O O O Hf O O Hf O O O O O Hf O Hf O O O O O O O Hf O Hf O Hf Hf O O O Hf O Hf Hf In O O O Sr In O O Sr Sr O O In In O Sr O O", "tags": "111001111100101010001101100110101000101010111000011100101001101101110101111211211211111112111211211121221121112122111221211122121221121121112211111111111111111111", "positions_angstrom": [[1.669, 0.14, 15.39], [4.473, 6.806, 10.546], [2.322, 7.83, 12.51], [3.596, 3.694, 6.574], [5.059, 10.08, 8.394], [7.478, 4.477, 12.213], [2.803, 6.652, 13.638], [9.143, 1.187, 11.933], [9.149, 0.956, 17.338], [1.791, 9.343, 12.55], [6.963, 6.134, 8.161], [6.933, 4.547, 8.452], [9.605, 10.309, 11.202], [4.485, 0.013, 5.183], [6.504, 5.62, 11.68], [4.47, 0.942, 7.697], [2.582, 10.384, 11.625], [0.477, 1.61, 7.841], [4.698, 9.013, 7.246], [1.615, 8.083, 7.032], [3.173, 5.484, 12.567], [10.193, 5.812, 9.301], [4.222, 6.594, 6.526], [0.49, 4.536, 11.534], [7.787, 3.489, 10.83], [10.227, 4.294, 7.183], [6.672, 10.283, 8.56], [7.402, 8.997, 12.522], [4.077, 4.22, 10.643], [5.058, 1.201, 6.18], [8.777, 4.92, 12.942], [3.952, 9.093, 5.782], [10.084, 0.03, 9.685], [4.401, 7.62, 5.246], [2.312, 8.982, 5.823], [0.42, 6.954, 6.96], [1.218, 3.566, 15.385], [8.428, 6.353, 7.458], [4.209, 3.077, 9.558], [5.656, 6.439, 7.269], [0.244, 9.453, 12.042], [4.059, 3.789, 8.121], [3.838, 0.569, 10.914], [3.309, 1.81, 10.013], [7.165, 3.238, 9.333], [4.502, 2.638, 5.73], [7.608, 0.792, 7.661], [0.862, 3.185, 7.658], [8.03, 2.126, 8.533], [6.025, 6.934, 10.894], [7.185, 8.044, 16.7], [0.875, 4.979, 10.091], [9.959, 5.845, 7.699], [2.048, 3.235, 6.557], [8.321, 9.325, 11.193], [10.395, 0.1, 8.094], [6.88, 7.025, 9.512], [1.39, 3.783, 9.084], [3.802, 5.15, 5.925], [4.467, 9.96, 9.884], [4.825, 1.107, 12.106], [8.996, 0.065, 7.232], [9.323, 6.621, 15.663], [3.432, 5.657, 10.996], [0.916, 9.347, 7.833], [7.892, 6.575, 16.437], [5.755, 2.506, 9.68], [6.169, 8.195, 11.865], [6.688, 1.162, 6.345], [2.13, 6.012, 10.128], [2.917, 7.122, 7.441], [8.254, 8.355, 13.679], [4.022, 0.433, 20.828], [3.275, 5.61, 20.005], [1.652, 1.995, 17.618], [6.793, 0.367, 24.872], [6.942, 3.451, 15.542], [6.836, 10.394, 13.144], [8.722, 6.143, 23.232], [10.266, 5.565, 19.96], [2.619, 4.884, 17.183], [9.987, 4.103, 22.49], [1.099, 6.94, 17.854], [8.751, 4.517, 19.067], [5.05, 6.833, 20.325], [1.139, 8.836, 19.799], [10.339, 2.419, 16.594], [5.761, 10.086, 20.205], [0.225, 2.443, 21.432], [5.32, 5.944, 23.741], [3.822, 7.728, 17.134], [5.652, 2.395, 21.921], [9.371, 2.632, 19.844], [3.633, 9.535, 23.7], [5.398, 8.992, 17.26], [10.348, 6.067, 21.987], [7.659, 7.722, 22.525], [4.282, 3.045, 20.474], [7.285, 3.302, 17.646], [6.386, 1.63, 15.155], [6.705, 4.945, 24.715], [4.788, 8.508, 19.254], [0.425, 7.644, 22.995], [5.553, 9.986, 23.681], [2.302, 8.694, 18.201], [6.606, 8.429, 20.9], [7.466, 2.81, 22.782], [6.183, 6.217, 21.935], [1.943, 9.717, 14.086], [3.796, 7.692, 21.542], [2.045, 2.606, 22.616], [5.335, 5.575, 18.426], [2.797, 0.678, 22.444], [6.118, 8.014, 23.852], [6.434, 1.727, 19.974], [8.238, 1.104, 19.081], [3.549, 10.386, 18.216], [6.438, 0.399, 22.064], [4.678, 4.23, 22.718], [6.701, 10.216, 18.375], [3.566, 6.675, 24.243], [2.952, 4.205, 21.694], [9.239, 7.677, 21.139], [2.917, 1.497, 19.203], [8.601, 9.401, 23.143], [9.945, 0.935, 22.587], [8.253, 6.11, 17.971], [8.957, 2.53, 24.821], [10.372, 4.218, 17.678], [1.893, 5.769, 22.209], [4.513, 1.421, 23.268], [1.635, 5.217, 18.944], [7.096, 4.361, 20.152], [8.235, 1.059, 23.702], [8.897, 3.088, 15.309], [10.259, 9.441, 21.804], [8.359, 4.186, 23.916], [1.457, 9.66, 16.653], [1.504, 1.009, 20.67], [9.078, 10.257, 20.158], [2.516, 7.802, 22.999], [1.511, 9.733, 22.748], [5.677, 3.667, 18.901], [3.024, 3.038, 16.319], [7.028, 1.631, 12.11], [4.752, 3.86, 15.652], [1.617, 3.545, 20.145], [1.398, 6.343, 14.376], [10.45, 3.056, 13.263], [4.561, 5.897, 16.358], [4.049, 6.871, 14.576], [3.003, 1.174, 15.269], [8.013, 10.194, 15.428], [9.481, 8.13, 18.804], [4.168, 2.591, 17.964], [6.791, 5.578, 15.763], [4.835, 0.642, 14.248], [0.642, 5.638, 16.146], [0.332, 1.007, 15.109], [9.996, 6.88, 13.011], [6.719, 3.382, 13.164], [5.302, 9.657, 15.48]]}, "run_times": ["melt and quench of 2 cells with the learned potential PET-MAD, 64 runs (162 atoms): 3,182 to 5,678 s each on 4 vCPUs (AMD EPYC, Intel Xeon).", "r²SCAN relaxation, 128 runs (162 atoms): 132 to 921 s each on 16 vCPUs (AMD EPYC, Intel Xeon).", "HSE06 single point, 4 runs (162 atoms): 503 to 770 s each on 16 vCPUs (AMD EPYC)."]}